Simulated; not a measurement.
{"formula": "Na5Tb4Si4O16F", "space_group": "I-4", "property": "electronic permittivity and Born charges", "method": {"name": "HSE06 perturbation theory, with the ions held, on the structure from r²SCAN", "program": "our DFT code", "known_error": "In our tests of HSE06 on 19 crystals without moments, the electronic permittivity was typically 2% from the measured one, and at worst 35% too low, but no tested crystal had 4f in the core."}, "notes": ["The indices and the reflectance, at normal incidence, hold well below the gap and above the vibrations, and the polarisability is by Clausius and Mossotti's relation. A single permittivity is a mean over directions, and the single index and the reflectance follow from the mean electronic permittivity. The principal indices are listed lowest first, and the birefringence is their spread.", "Tensors have x along a and y in the plane of a and b, and a Born tensor is that of the atom at its site's listed position, with a row for each direction of the field. An element's sites are numbered in the structure's order.", "The structure's stability wasn't tested in HSE06.", "The remaining notes are on the crystal's structure and ground state.", "Tb is calculated as trivalent, with its 4f electrons held in the core, so their moment and levels are left out. Its PAW file is pslibrary's, regenerated with an added f projector that was set by agreement with VASP.", "Tb's filled 4f level can really lie above the anions' bands, and narrow the gap greatly.", "The gap in r²SCAN is usually too narrow, unless a real 4f level lies inside it."], "structure": {"cell": {"a": 11.59, "c": 5.411}, "sites": [["Na", "2a", 0, 0, 0], ["Na", "8g", 0.0891, 0.3945, 0.4889], ["Tb", "8g", 0.1157, 0.8177, 0.4761], ["Si", "8g", 0.1036, 0.2471, 0.9891], ["O", "8g", 0.0339, 0.208, 0.7416], ["O", "8g", 0.0486, 0.1853, 0.2313], ["O", "8g", 0.1092, 0.3869, 0.0191], ["O", "8g", 0.2032, 0.7644, 0.0657], ["F", "2b", 0, 0, 0.5]], "relaxed_in": "r²SCAN", "starting_structure": "a calculated one from the Materials Project"}, "values": {"electronic_permittivity": 2.88, "refractive_index": 1.7, "principal_refractive_indices": [1.694, 1.694, 1.706], "birefringence": 0.011, "reflectance_below_the_gap": 0.067, "electronic_polarisability_Å3_per_formula_unit": 33.5, "electronic_permittivity_tensor": [[2.87, 0, 0], [0, 2.87, 0], [0, 0, 2.91]], "born_charges_e": [{"site": "Na1", "mean": 1.13, "tensor": [[1.13, 0.02, 0], [-0.02, 1.13, 0], [0, 0, 1.14]]}, {"site": "Na2", "mean": 1.14, "tensor": [[1.17, 0.05, -0.01], [0.07, 1.18, 0.01], [-0.01, 0.01, 1.08]]}, {"site": "Tb", "mean": 3.7, "tensor": [[4.04, -0.16, -0.17], [-0.15, 3.45, -0.01], [-0.06, -0.05, 3.6]]}, {"site": "Si", "mean": 2.94, "tensor": [[2.78, 0.43, -0.03], [0.38, 2.66, 0.08], [-0.09, 0.02, 3.37]]}, {"site": "O1", "mean": -2.01, "tensor": [[-2.28, -0.05, -0.53], [-0.07, -1.34, -0.41], [-0.5, -0.4, -2.41]]}, {"site": "O2", "mean": -1.99, "tensor": [[-2.15, -0.14, 0.37], [-0.09, -1.38, 0.42], [0.38, 0.45, -2.45]]}, {"site": "O3", "mean": -1.79, "tensor": [[-1.89, -0.16, -0.02], [-0.14, -2.11, -0.08], [0, -0.1, -1.36]]}, {"site": "O4", "mean": -1.92, "tensor": [[-1.83, 0.25, 0.33], [0.19, -2.03, 0.03], [0.36, 0, -1.89]]}, {"site": "F", "mean": -1.4, "tensor": [[-1.64, -0.05, 0], [0.05, -1.64, 0], [0, 0, -0.92]]}]}, "ground_state": {"method": "r²SCAN", "program": "our DFT code", "energy_above_hull_meV_per_atom": 0, "magnetic_order_without_4f_moments": "none"}, "run_times": {"this_property": ["Our DFT code, HSE06 single point (30 atoms, 3×3×3 k-mesh): 89 s on 16 vCPUs (AMD EPYC).", "Our DFT code, HSE06 DFPT permittivity and Born charges with their ground state (30 atoms, 3×3×3 k-mesh): 11 min on 32 vCPUs (Intel Xeon).", "Together these used 6.2 vCPU-hours."]}}